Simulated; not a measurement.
{"material": "amorphous Si₀.₆Sn₀.₄O₂ on GaN", "family": "amorphous insulators on GaN and silicon carbide", "design": {"channel": "GaN", "host": "Si", "guest": "Sn", "share": 0.4, "nitrogen": 0}, "what": "one cell of amorphous Si₀.₆Sn₀.₄O₂", "formula": "Sn15O76Si23", "method": "Quenched from the melt with the learned potential PET-MAD, which also gave the vibrations, and relaxed with its cell in r²SCAN (our DFT code). The gap with vibrations is from one snapshot, so its difference from the gap at rest is noisy. A gap is at Γ. It passes over one filled level for every 20 anions, and up to as many empty ones that are spread over fewer than ten atoms. The optical permittivity is from r²SCAN in VASP.", "check_against_measurements": {"summary": "Barriers for holes were compared with 18 photoemission values from three groups, mostly of simple oxides on GaN. A change of insulator within one group's values was 0.63 eV off, against 1.03 eV for predicting no change, but among the metal oxides alone it was hardly better than predicting no change. Barriers for electrons failed the same check (1.6 eV off, no better than no change), and oxynitrides, the interface's own dipole and the other properties are unchecked.", "properties": {"barrier for holes": {"bar": "missed, with an error in a change of 0.63 eV, where 0.5 was allowed and predicting no change gives 1.03", "least_change_taken_as_resolved": "0.65 eV"}}, "failed": {"barrier for electrons": "an error in a change of 1.63 eV, against a bar of 0.50 and 1.60 for predicting no change"}}, "known_limit": "Against 12 measured cases on GaN and SiC, ten of this method's conduction edges were within about 0.8 eV, as often high as low. MgO's was about 3 eV too low, and that of an oxide of Al and Ti 1.5 eV too high. So a change in the barrier for electrons between insulators was no better than predicting none.", "caveats": ["By our own rule, a cell is partly crystallised if its cations' strongest Bragg peak is over half a perfect crystal's. Glassy ones have 0.15 to 0.4 of it, and some lie between.", "The hybrid's gaps of these glasses can miss those of real films by about 2 eV either way. Silica's is 9.9 eV against a measured 8.9 (Afanas'ev and Stesmans, 2000), and MgO's barriers on GaN are 2.3 eV for holes and 0.1 for electrons, against a measured 1.2 and 2.8 (Supardan and colleagues, 2019)."], "quench_ps": 13.8, "partly_crystallised": false, "density_g_cm3": 3.217, "optical_permittivity_zz": 2.431, "gap_ev": {"r2scan": 2.714, "hse06": 3.867, "dielectric_dependent_pbe0": 6.293, "dielectric_dependent_pbe0_with_vibrations": 5.852}, "cations": {"Si": {"anions_around": 4.0, "median_bond_angstrom": 1.619}, "Sn": {"anions_around": 4.933, "median_bond_angstrom": 1.987}}, "largest_force_left_ev_angstrom": 0.065, "structure_from_learned_potential": {"lattice_angstrom": [[12.448, 0.0, 0.0], [0.0, 12.448, 0.0], [0.0, 0.0, 12.448]], "sites_fractional": [["O", 0.5557, 0.721, 0.7313], ["O", 0.5459, 0.0717, 0.9625], ["O", 0.9354, 0.0781, 0.9826], ["Si", 0.5465, 0.3738, 0.4494], ["O", 0.5452, 0.3668, 0.8324], ["Sn", 0.1951, 0.1454, 0.5142], ["Si", 0.6695, 0.789, 0.7445], ["O", 0.8094, 0.0762, 0.3245], ["O", 0.606, 0.2672, 0.396], ["O", 0.6967, 0.2172, 0.9801], ["O", 0.715, 0.6401, 0.2485], ["O", 0.0856, 0.1121, 0.6235], ["O", 0.0043, 0.101, 0.1816], ["O", 0.4632, 0.9339, 0.4763], ["O", 0.5973, 0.4799, 0.3943], ["Sn", 0.4264, 0.7878, 0.4364], ["Si", 0.8798, 0.7676, 0.7277], ["Sn", 0.6701, 0.0563, 0.6579], ["O", 0.5127, 0.0697, 0.6287], ["Sn", 0.3102, 0.701, 0.9195], ["O", 0.5832, 0.5735, 0.8869], ["Si", 0.3015, 0.3274, 0.4282], ["Si", 0.2404, 0.9483, 0.0148], ["Si", 0.9466, 0.3585, 0.7947], ["O", 0.3345, 0.7287, 0.5478], ["O", 0.7131, 0.0401, 0.4927], ["O", 0.2487, 0.2938, 0.5422], ["O", 0.1008, 0.1456, 0.3839], ["Si", 0.5565, 0.6992, 0.8642], ["O", 0.2629, 0.9951, 0.2938], ["O", 0.7039, 0.8868, 0.3383], ["O", 0.1506, 0.6711, 0.8852], ["Si", 0.1033, 0.3356, 0.9611], ["O", 0.446, 0.0903, 0.1549], ["O", 0.4204, 0.3746, 0.4167], ["O", 0.671, 0.9003, 0.6787], ["Sn", 0.0148, 0.5811, 0.8947], ["O", 0.9823, 0.7046, 0.7825], ["Si", 0.209, 0.5147, 0.2939], ["O", 0.0688, 0.2331, 0.0318], ["O", 0.1661, 0.6163, 0.3639], ["Si", 0.6362, 0.4586, 0.8604], ["O", 0.7676, 0.7093, 0.7011], ["O", 0.9963, 0.6787, 0.2499], ["O", 0.5511, 0.3741, 0.5775], ["Sn", 0.3198, 0.1295, 0.2411], ["Si", 0.0854, 0.7154, 0.3352], ["Si", 0.3216, 0.3053, 0.0509], ["Si", 0.9186, 0.8002, 0.4926], ["O", 0.635, 0.1621, 0.7834], ["O", 0.0405, 0.9535, 0.8275], ["O", 0.8969, 0.1891, 0.4763], ["Sn", 0.8883, 0.9977, 0.8559], ["O", 0.8199, 0.7197, 0.4679], ["Si", 0.8185, 0.3642, 0.2029], ["Sn", 0.9959, 0.556, 0.1488], ["O", 0.3258, 0.5455, 0.2456], ["O", 0.3334, 0.6991, 0.7621], ["O", 0.3905, 0.8922, 0.6718], ["O", 0.2303, 0.8551, 0.9202], ["O", 0.3622, 0.8026, 0.2945], ["O", 0.1516, 0.8175, 0.2889], ["O", 0.4607, 0.7399, 0.9399], ["O", 0.8485, 0.3137, 0.0866], ["Sn", 0.9587, 0.1547, 0.3201], ["Si", 0.2621, 0.8718, 0.2501], ["O", 0.2623, 0.243, 0.1505], ["O", 0.7116, 0.2136, 0.6014], ["O", 0.4041, 0.2234, 0.9934], ["O", 0.9497, 0.6397, 0.0241], ["O", 0.9455, 0.4879, 0.7904], ["Sn", 0.7396, 0.1995, 0.4362], ["O", 0.2323, 0.3461, 0.966], ["Si", 0.3815, 0.5339, 0.1281], ["O", 0.0294, 0.7567, 0.445], ["Sn", 0.6261, 0.3152, 0.7019], ["O", 0.1284, 0.4863, 0.1974], ["O", 0.7361, 0.0215, 0.8953], ["Sn", 0.941, 0.1653, 0.6276], ["O", 0.8451, 0.0668, 0.707], ["O", 0.8899, 0.4686, 0.2234], ["O", 0.2661, 0.8752, 0.1196], ["O", 0.6914, 0.3889, 0.2022], ["O", 0.8598, 0.3035, 0.876], ["Sn", 0.1094, 0.8158, 0.8062], ["O", 0.66, 0.7802, 0.8774], ["O", 0.1383, 0.0261, 0.0359], ["Si", 0.4369, 0.1014, 0.0238], ["O", 0.9273, 0.3123, 0.6756], ["Sn", 0.6158, 0.5194, 0.2431], ["O", 0.0646, 0.3187, 0.8374], ["O", 0.3121, 0.6, 0.0405], ["O", 0.3423, 0.0211, 0.9838], ["O", 0.5057, 0.5697, 0.1456], ["O", 0.5541, 0.7014, 0.4186], ["Si", 0.6544, 0.1182, 0.9091], ["Si", 0.779, 0.3168, 0.9768], ["Sn", 0.6983, 0.7326, 0.3713], ["Si", 0.0364, 0.1091, 0.0559], ["O", 0.7108, 0.4275, 0.9654], ["Si", 0.7783, 0.9714, 0.3991], ["O", 0.2209, 0.4084, 0.3682], ["O", 0.9333, 0.8174, 0.6201], ["O", 0.8892, 0.9194, 0.4428], ["O", 0.8446, 0.2755, 0.2995], ["O", 0.0487, 0.4513, 0.9971], ["O", 0.8449, 0.8535, 0.8155], ["O", 0.3072, 0.0504, 0.562], ["Si", 0.3154, 0.784, 0.6654], ["O", 0.189, 0.8206, 0.6728], ["O", 0.3863, 0.4076, 0.0956], ["Si", 0.4192, 0.9894, 0.5871], ["O", 0.713, 0.4409, 0.7532], ["O", 0.3102, 0.2026, 0.3795]]}, "structure_after_r2scan": {"lattice_angstrom": [[12.484, 0.343, 0.301], [0.343, 12.434, 0.106], [0.301, 0.106, 12.13]], "sites_fractional": [["O", 0.5663, 0.7231, 0.7319], ["O", 0.5467, 0.0769, 0.9915], ["O", 0.9382, 0.0783, 0.9845], ["Si", 0.5343, 0.3749, 0.4606], ["O", 0.5395, 0.3682, 0.8526], ["Sn", 0.2018, 0.1404, 0.5151], ["Si", 0.6755, 0.7868, 0.7509], ["O", 0.8147, 0.0899, 0.313], ["O", 0.6064, 0.2741, 0.4026], ["O", 0.699, 0.2177, 0.9799], ["O", 0.736, 0.6324, 0.2368], ["O", 0.0844, 0.0997, 0.6165], ["O", 0.0234, 0.1031, 0.1808], ["O", 0.4818, 0.9235, 0.4699], ["O", 0.576, 0.4886, 0.4141], ["Sn", 0.4391, 0.7859, 0.4193], ["Si", 0.8867, 0.7724, 0.7319], ["Sn", 0.6687, 0.0557, 0.6589], ["O", 0.5137, 0.0586, 0.6285], ["Sn", 0.3105, 0.696, 0.9181], ["O", 0.5763, 0.5744, 0.8928], ["Si", 0.2967, 0.3214, 0.4312], ["Si", 0.2488, 0.9472, 0.0006], ["Si", 0.948, 0.3648, 0.7923], ["O", 0.3621, 0.7161, 0.5403], ["O", 0.7125, 0.0438, 0.4861], ["O", 0.2396, 0.2884, 0.5491], ["O", 0.114, 0.1602, 0.3704], ["Si", 0.5548, 0.7017, 0.8688], ["O", 0.2338, 0.9852, 0.3011], ["O", 0.7179, 0.901, 0.315], ["O", 0.1522, 0.6692, 0.8848], ["Si", 0.1033, 0.342, 0.9545], ["O", 0.3949, 0.0778, 0.1597], ["O", 0.4122, 0.3694, 0.4243], ["O", 0.6854, 0.9018, 0.6897], ["Sn", 0.0139, 0.5861, 0.8875], ["O", 0.9974, 0.7027, 0.7622], ["Si", 0.2075, 0.5106, 0.2937], ["O", 0.0665, 0.2361, 0.0202], ["O", 0.1555, 0.6069, 0.3704], ["Si", 0.6306, 0.4563, 0.8697], ["O", 0.7811, 0.7094, 0.7108], ["O", 0.9844, 0.6783, 0.2585], ["O", 0.5308, 0.3657, 0.593], ["Sn", 0.2631, 0.13, 0.2463], ["Si", 0.079, 0.7101, 0.3358], ["Si", 0.3116, 0.3102, 0.0541], ["Si", 0.9143, 0.8126, 0.4916], ["O", 0.6245, 0.1541, 0.7929], ["O", 0.0412, 0.952, 0.8178], ["O", 0.8988, 0.1752, 0.4798], ["Sn", 0.888, 0.9928, 0.864], ["O", 0.8134, 0.7401, 0.4683], ["Si", 0.8182, 0.3735, 0.2109], ["Sn", 0.9969, 0.5616, 0.1471], ["O", 0.3275, 0.5409, 0.2531], ["O", 0.3454, 0.6836, 0.7584], ["O", 0.4006, 0.8788, 0.6692], ["O", 0.2327, 0.8521, 0.9103], ["O", 0.3581, 0.8014, 0.2885], ["O", 0.1477, 0.8011, 0.2736], ["O", 0.4522, 0.7494, 0.9392], ["O", 0.8398, 0.3074, 0.0971], ["Sn", 0.9645, 0.161, 0.3194], ["Si", 0.253, 0.8673, 0.2455], ["O", 0.2395, 0.2602, 0.1572], ["O", 0.7102, 0.2127, 0.6068], ["O", 0.3857, 0.2168, 0.9936], ["O", 0.9505, 0.652, 0.0218], ["O", 0.9364, 0.495, 0.7919], ["Sn", 0.7426, 0.2058, 0.4367], ["O", 0.2294, 0.3574, 0.9635], ["Si", 0.3866, 0.5278, 0.1312], ["O", 0.0272, 0.7587, 0.4501], ["Sn", 0.6147, 0.3114, 0.714], ["O", 0.1369, 0.498, 0.1878], ["O", 0.7363, 0.0165, 0.913], ["Sn", 0.9411, 0.1636, 0.6345], ["O", 0.8441, 0.0678, 0.7158], ["O", 0.9037, 0.4622, 0.2209], ["O", 0.2669, 0.8775, 0.1123], ["O", 0.6945, 0.4103, 0.2241], ["O", 0.8679, 0.3046, 0.8807], ["Sn", 0.1159, 0.8138, 0.7975], ["O", 0.6572, 0.7763, 0.8865], ["O", 0.1476, 0.0329, 0.0189], ["Si", 0.4218, 0.0949, 0.0288], ["O", 0.9321, 0.3143, 0.6724], ["Sn", 0.6094, 0.5429, 0.2642], ["O", 0.0709, 0.3311, 0.8273], ["O", 0.3175, 0.5977, 0.0432], ["O", 0.3532, 0.0108, 0.9623], ["O", 0.5085, 0.5613, 0.1474], ["O", 0.5705, 0.7057, 0.3634], ["Si", 0.6514, 0.116, 0.9236], ["Si", 0.779, 0.3144, 0.9825], ["Sn", 0.7228, 0.7457, 0.3421], ["Si", 0.0409, 0.1121, 0.0468], ["O", 0.7082, 0.4271, 0.9724], ["Si", 0.7828, 0.9821, 0.3844], ["O", 0.2148, 0.3994, 0.3647], ["O", 0.9214, 0.8384, 0.6205], ["O", 0.8945, 0.9282, 0.4268], ["O", 0.8482, 0.2873, 0.3145], ["O", 0.041, 0.4561, 0.9955], ["O", 0.8582, 0.8432, 0.8385], ["O", 0.3133, 0.0384, 0.5599], ["Si", 0.3312, 0.7717, 0.6596], ["O", 0.2036, 0.8112, 0.6624], ["O", 0.3854, 0.4022, 0.0959], ["Si", 0.4283, 0.9784, 0.584], ["O", 0.7042, 0.4319, 0.7544], ["O", 0.3142, 0.1963, 0.3804]]}, "run_times": ["r²SCAN and HSE06 on the channel's crystal in our DFT code (4 atoms): 11 s on 16 vCPUs (Intel Xeon).", "melt, quench and vibrations of the glass with PET-MAD, 6 runs (114 atoms): 1,793 to 2,736 s each on 4 vCPUs (AMD EPYC).", "r²SCAN relaxation of the glass in our DFT code, 6 runs (114 atoms): 236 to 503 s each on 16 vCPUs (AMD EPYC).", "levels of the glass in our DFT code, once with HSE06 and twice with dielectric-dependent PBE0, 6 runs (114 atoms): 287 to 449 s each on 16 vCPUs (AMD EPYC).", "melt and quench of the insulator on the channel with PET-MAD, 10 runs (297 atoms): 664 to 1,768 s each on 16 vCPUs (AMD EPYC, Intel Xeon).", "r²SCAN relaxation of the stack in our DFT code, 10 runs (387 atoms): 360 to 1,059 s each on 16 vCPUs (AMD EPYC, Intel Xeon)."]}